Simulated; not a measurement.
{"material": "amorphous Al₀.₇Nb₀.₃O₁.₈ on GaN", "family": "amorphous insulators on GaN and silicon carbide", "design": {"channel": "GaN", "host": "Al", "guest": "Nb", "share": 0.3, "nitrogen": 0}, "what": "band alignment of amorphous Al₀.₇Nb₀.₃O₁.₈ on GaN(0001)", "method": "The line-up is the mean of 10 stacks in r²SCAN, and the insulator's edges are the median of 6 vibrating cells in dielectric-dependent PBE0. All were quenched with the learned potential PET-MAD. The channel's edges are HSE06's, with spin–orbit coupling. The code is our DFT code, but for the channel's lattice and spin–orbit shift and the permittivity, which are VASP's. The interfaces are abrupt, with no interlayer. A stack has a gap if r²SCAN gives it over 0.3 eV at its one k-point. The others are averaged in, and the barriers are unsound if they are the majority. VASP is version 6.6.1, in our patched build r9 for the channel, and our patched build r10 for the permittivity. Stacks and cells of the glass are tested by their structures, with limits of our own, and those that fail are left out of the means. A stack fails if no chain of bonds leads through its insulator, if it holds a molecule of N₂, or if it partly crystallised. A cell of the glass fails for either of the last two reasons, and also counts as partly crystallised if neighbouring cations' bond-order vectors q₆ overlap by over 0.5 on average. One with a bond between two anions is also run in r²SCAN on 2×2×2 k-points, and fails unless it has a gap of at least 0.5 eV there. Any that fail several tests are counted under only one. The method's own check against measurements was made without these tests. In 2 of the 6 cells of the glass that count, the conduction edge passes over a different number of empty levels in the snapshot than at rest, so its shift with the vibrations is partly a change of level. PET-MAD gives forces in two ways, as the gradient of its energy and by a quicker direct prediction, which needn't agree with it. The glass alone was quenched with the gradient. The stacks, and the glasses in the method's own check against measurements, were quenched with the direct forces. On average, the middles of the stacks' films are 93% as dense as the glass. The optical permittivity is from r²SCAN in VASP.", "check_against_measurements": {"summary": "Barriers for holes were compared with 18 photoemission values from three groups, mostly of simple oxides on GaN. A change of insulator within one group's values was 0.63 eV off, against 1.03 eV for predicting no change, but among the metal oxides alone it was hardly better than predicting no change. Barriers for electrons failed the same check (1.6 eV off, no better than no change), and oxynitrides, the interface's own dipole and the other properties are unchecked.", "properties": {"barrier for holes": {"bar": "missed, with an error in a change of 0.63 eV, where 0.5 was allowed and predicting no change gives 1.03", "least_change_taken_as_resolved": "0.65 eV"}}, "failed": {"barrier for electrons": "an error in a change of 1.63 eV, against a bar of 0.50 and 1.60 for predicting no change"}}, "known_limit": "Against 12 measured cases on GaN and SiC, ten of this method's conduction edges were within about 0.8 eV, as often high as low. MgO's was about 3 eV too low, and that of an oxide of Al and Ti 1.5 eV too high. So a change in the barrier for electrons between insulators was no better than predicting none.", "caveats": ["By our own rule, a cell is partly crystallised if its cations' strongest Bragg peak is over half a perfect crystal's. Glassy ones have 0.15 to 0.4 of it, and some lie between.", "The hybrid's gaps of these glasses can miss those of real films by about 2 eV either way. Silica's is 9.9 eV against a measured 8.9 (Afanas'ev and Stesmans, 2000), and MgO's barriers on GaN are 2.3 eV for holes and 0.1 for electrons, against a measured 1.2 and 2.8 (Supardan and colleagues, 2019)."], "against_photoemission": "This very pair wasn't compared. In the check's Al₂O₃ on GaN, the insulator's conduction edge over the channel's valence edge is 0.13 eV above the median of 3 series of measurements (whose values span 0.8 eV), and the barrier for holes is within 0.1 eV of the median of 2 series of measurements (whose values span 0.8 eV). This design may miss by another amount.", "percent_of_stacks_with_a_gap": 100.0, "channel_gap_ev": 3.154, "values": {"electron_barrier_ev": 1.625, "hole_barrier_ev": 1.474, "insulator_gap_ev": 6.253, "density_g_cm3": 3.362, "optical_permittivity": 3.11}, "standard_errors_of_sampling": {"electron_barrier_ev": 0.114, "hole_barrier_ev": 0.145, "insulator_gap_ev": 0.155, "density_g_cm3": 0.048, "optical_permittivity": 0.049}, "tests_of_the_structures": {"stacks": {"calculated": 10, "passed": 10}, "cells_of_the_glass": {"calculated": 6, "passed": 6}}, "definitions": "The barrier for holes is the channel's valence edge less the insulator's, and that for electrons is the insulator's conduction edge less the channel's. By our own rule, the glass's valence edge passes over one filled level for every 20 anions, which in oxides usually puts it 0.2 to 0.7 eV under the highest, and with nitrogen can put it further. Its conduction edge passes over up to as many empty levels that are spread over fewer than ten atoms.", "run_times": ["r²SCAN and HSE06 on the channel's crystal in our DFT code (4 atoms): 11 s on 16 vCPUs (Intel Xeon).", "melt and quench of the insulator on the channel with PET-MAD, 10 runs (289 atoms): 715 to 1,862 s each on 16 vCPUs (AMD EPYC, Intel Xeon).", "r²SCAN relaxation of the stack in our DFT code, 10 runs (379 atoms): 318 to 769 s each on 16 vCPUs (AMD EPYC, Intel Xeon).", "melt, quench and vibrations of the glass with PET-MAD, on its energy's gradient, 6 runs (112 atoms): 5,863 to 6,122 s each on 4 vCPUs (AMD EPYC).", "r²SCAN relaxation of the glass in our DFT code, 6 runs (112 atoms): 132 to 457 s each on 16 vCPUs (AMD EPYC).", "levels of the glass in our DFT code, once with HSE06 and twice with dielectric-dependent PBE0, 6 runs (112 atoms): 163 to 801 s each on 16 vCPUs (AMD EPYC, Intel Xeon)."]}